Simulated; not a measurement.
{"formula": "Ba2CuMgSb2F14", "space_group": "P-1", "property": "orbital make-up of the electronic states", "method": {"name": "r²SCAN+U (U = 3 eV on Cu), with Löwdin's projections of the states", "program": "our DFT code", "known_error": "In our tests on eleven compounds of Cr to Ni, VASP's U, which acts on other orbitals than our DFT code's, gave the d states 1 to 9 points more of the valence edge, in one made the lowest empty state another band's, and moved the d states' centre up by up to 0.4 eV and the anion's p down by up to 0.6 in the five where those were compared, while another choice of orbitals often changes a share by 10 to 60% of itself."}, "notes": ["Our DFT code projects the states on free atoms' orbitals, made orthogonal by Löwdin's method, and our own script averages over energy, so counts and shares are approximate.", "A shell's centre is the mean energy of the middle 80% of its filled states, over all its element's atoms, and its marks are the means around their 10% and 90% points. Its count includes its share of the bonds, so a formally empty shell has one too.", "What a shell has below the lowest energy that is counted, as in the 2s bands of N, O and F, is left out, so its count can be short.", "Energies are from the valence-band top, and states are counted down to −12 eV, or −17 for Ba 5p and Sb 5s. A shell may have gaps between its marks, so its centre is a mean and needn't be a level. Weight in a distant band can pull a mark far out, and the centre too.", "The U lowers the filled states of the shell that it acts on and raises the empty ones, so these figures depend on its size.", "The shares of the highest filled and the lowest empty state are means over any states that are degenerate with them. Those within 0.3 eV can differ, since a flatter band nearby can outweigh that state.", "The rest of the states lies in shells that aren't named, such as most elements' outer s, or in no orbital, as between the atoms. Most metals' empty p shells aren't projected on, so their neighbours' counts and shares take in part of that weight.", "The empty d shell of Ba is projected on for the shares, and not for the counts.", "The d shell of Ba is wide enough to take in part of the neighbours' states, so its weight in the filled states can be too high.", "These states are calculated without spin–orbit coupling, which would split Ba 5p and Sb 5p.", "The remaining notes are on the crystal's structure and ground state.", "In our tests on five chlorides and bromides, the gap in r²SCAN with a U was up to 1.5 eV too narrow. We have tested no fluoride, whose gap may be several eV too narrow.", "r²SCAN+U can choose the wrong magnetic order, or give one to a crystal that really has none."], "caution": "The crystal's structure or ground state is in some doubt; see the notes after the results.", "values": {"filled_shells": {"Ba 5p": {"electrons_per_atom": 6.0, "centre_eV": -10.54, "lower_mark_eV": -10.8, "upper_mark_eV": -9.3}, "Cu 3d": {"electrons_per_atom": 9.1, "centre_eV": -3.29, "lower_mark_eV": -5.6, "upper_mark_eV": -1.4}, "Sb 5s": {"electrons_per_atom": 1.7, "centre_eV": -5.29, "lower_mark_eV": -8.8, "upper_mark_eV": -0.1}, "Sb 5p": {"electrons_per_atom": 1.1, "centre_eV": -4.58, "lower_mark_eV": -5.7, "upper_mark_eV": -1.0}, "F 2p": {"electrons_per_atom": 5.7, "centre_eV": -3.54, "lower_mark_eV": -5.4, "upper_mark_eV": -2.0}}, "shares_within_0.3_eV_of_the_valence_band_top_percent": {"F 2p": 57, "Sb 5s": 31, "Sb 5p": 7, "Cu 3d": 1, "Ba 5d": 1, "the rest": 3}, "shares_within_0.3_eV_of_the_conduction_band_bottom_percent": {"Cu 3d": 77, "F 2p": 19, "Ba 5d": 1, "the rest": 3}, "shares_of_the_highest_filled_state_percent": {"F 2p": 57, "Sb 5s": 32, "Sb 5p": 7, "Cu 3d": 3, "Ba 5d": 1, "the rest": 2}, "shares_of_the_lowest_empty_state_percent": {"Cu 3d": 77, "F 2p": 19, "Sb 5p": 1, "the rest": 4}, "other_spins_edge_below_the_valence_band_top_eV": 0.02, "other_spins_edge_above_the_conduction_band_bottom_eV": 2.6, "top_and_bottom_have_opposite_spins": false}, "structure": {"cell": {"a": 5.115, "b": 7.589, "c": 16.432, "alpha": 88.7, "beta": 88.82, "gamma": 72.03}, "sites": [["Ba", "2i", 0.2538, 0.3377, 0.1225], ["Ba", "2i", 0.3614, 0.3542, 0.6299], ["Cu", "1a", 0, 0, 0], ["Cu", "1b", 0, 0, 0.5], ["Mg", "2i", 0.0403, 0.002, 0.771], ["Sb", "2i", 0.3774, 0.2124, 0.3681], ["Sb", "2i", 0.4321, 0.2529, 0.8764], ["F", "2i", 0.0719, 0.2085, 0.2529], ["F", "2i", 0.093, 0.2773, 0.9492], ["F", "2i", 0.0835, 0.0445, 0.1114], ["F", "2i", 0.1808, 0.4897, 0.3908], ["F", "2i", 0.2159, 0.8967, 0.4106], ["F", "2i", 0.1437, 0.3562, 0.7916], ["F", "2i", 0.2201, 0.1693, 0.511], ["F", "2i", 0.295, 0.796, 0.2442], ["F", "2i", 0.2679, 0.0247, 0.6786], ["F", "2i", 0.3637, 1.0095, 0.8353], ["F", "2i", 0.3726, 0.8588, 0.9852], ["F", "2i", 0.3027, 0.5451, 0.903], ["F", "2i", 0.3193, 0.7208, 0.5761], ["F", "2i", 0.5037, 0.3356, 0.2696]], "relaxed_in": "r²SCAN+U (U = 3 eV on Cu)", "starting_structure": "a calculated one from the Materials Project"}, "ground_state": {"method": "r²SCAN+U", "program": "our DFT code", "energy_above_hull_meV_per_atom": 78, "magnetic_order": "ferromagnetic", "kind_of_order_is_decided_in_this_method": false}, "notes_on_the_results": {"notes": ["The highest energy at which Ba 5p holds most of the states is −10.26 eV, and the next band begins 1.45 eV above that.", "The remaining notes are on the crystal's structure and ground state.", "The crystal's relaxation moved far from the starting structure.", "The magnetic order is undecided, since the lowest states are too close to rank with confidence.", "The electrons with a U may settle in several states, and this is the lowest that a search found in this cell."]}, "run_times": {"this_property": ["Our DFT code, r²SCAN+U single point with density of states, 2 runs (40 atoms, 60 k-points, 384-point k-mesh for the density of states, spin-polarised): 5.2 to 13 min each on 16 vCPUs.", "Of these, the runs added for the analysis of the shells (methods run: r²SCAN+U) used 3.5 vCPU-hours.", "Of these, the runs added for the analysis of the band edges (methods run: r²SCAN+U) used 82 vCPU-minutes.", "A calculation may also rest on runs that weren't added for it."]}}